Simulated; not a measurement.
{"formula": "V5Mn4Ru", "space_group": "P4/mmm", "property": "relaxed structure and formation energy", "method": {"name": "r²SCAN", "program": "dft", "known_error": "On magnetic metals in our tests, it missed measured formation enthalpies by 0.08 eV per atom and volumes by 2% on average. Its competing phases and elements may have used any of our builds. Put on one zero, their energies agreed within 0.13 meV per atom in nine of ten, but about one magnetic run in fifty ended in another state."}, "notes": ["A learned potential took the relaxation's first steps, and DFT finished it. No distortion of lower symmetry was looked for, except any that an order of spins or orbitals brings, so the crystal may be unstable against one.", "The hull is built from a list of measured and predicted phases of these elements, in the same method. Most of those were relaxed by a learned potential and then loosely by DFT, which in a few left the potential's cell as it was.", "In our tests the cohesive energies of 22 transition metals missed by 0.4 eV per atom on average, and a compound carries its elements' errors in proportion.", "The states at the Fermi level are averaged over about 0.1 eV.", "A label such as V1 counts that element's sites, in the structure's order.", "The formation energy is relative to bcc V, antiferromagnetic δ-Mn (lower in r²SCAN than its usual form) and hcp Ru.", "Our list of phases has no other structure of this formula, so none was compared.", "r²SCAN can give a metal moments that are too large, or that the real one lacks, and can choose the wrong order.", "r²SCAN's large moments on V made several metals' volumes over 5% too large in our tests."], "structure": {"cell": {"a": 2.983, "c": 14.943}, "sites": [["V", "1a", 0, 0, 0], ["V", "2g", 0, 0, 0.1994], ["V", "2g", 0, 0, 0.3979], ["Mn", "2h", 0.5, 0.5, 0.0994], ["Mn", "2h", 0.5, 0.5, 0.2978], ["Ru", "1d", 0.5, 0.5, 0.5]], "relaxed_in": "r²SCAN", "before_relaxation": {"source": "a calculated one from the Open Quantum Materials Database", "space_group": "P4/mmm", "cell": {"a": 2.88, "c": 14.466}, "sites": [["V", "1a", 0, 0, 0], ["V", "2g", 0, 0, 0.1957], ["V", "2g", 0, 0, 0.3904], ["Mn", "2h", 0.5, 0.5, 0.0984], ["Mn", "2h", 0.5, 0.5, 0.2957], ["Ru", "1d", 0.5, 0.5, 0.5]]}}, "values": {"formation_energy_eV_per_atom": -0.245, "energy_above_hull_meV_per_atom": 9, "cohesive_energy_eV_per_atom": 4.5, "band_gap_eV": 0.0, "states_at_fermi_level_per_eV_per_atom": 0.63, "unenhanced_sommerfeld_coefficient_mJ_per_K2_per_mol_of_atoms": 1.49, "density_g_per_cm3": 7.19, "volume_Å3_per_atom": 13.29, "magnetic_order": "ferrimagnetic", "kind_of_order_is_decided_in_this_method": true, "net_moment_μB_per_formula_unit": 0.39, "dimensions_of_bonding": 3, "is_polar": false, "nearest_neighbours_Å": {"V–Mn": 2.57, "V–Ru": 2.6}, "neighbours": {"V1": "8 Mn at 2.58 Å and 6 V at 2.98 Å", "V2": "8 Mn (4 at 2.57 and 4 at 2.58 Å) and 6 V (1 at 2.97 and 5 at 2.98 Å)", "V3": "4 Mn at 2.59 Å, 4 Ru at 2.60 Å and 6 V (1 at 2.97, 4 at 2.98 and 1 at 3.05 Å)", "Mn1": "8 V at 2.58 Å and 6 Mn (1 at 2.96, 1 at 2.97 and 4 at 2.98 Å)", "Mn2": "8 V (4 at 2.57 and 4 at 2.59 Å), 5 Mn (1 at 2.96 and 4 at 2.98 Å) and 1 Ru at 3.02 Å", "Ru": "8 V at 2.60 Å, 4 Ru at 2.98 Å and 2 Mn at 3.02 Å"}, "lowest_mixture_of_other_formulas": [{"formula": "VMn", "space_group": "Pm-3m", "share_of_atoms": 0.76, "formation_energy_eV_per_atom": -0.224, "structure_is_from": "the Materials Project"}, {"formula": "V2Ru", "space_group": "I4/mmm", "share_of_atoms": 0.12, "formation_energy_eV_per_atom": -0.374, "structure_is_from": "OQMD"}, {"formula": "V2MnRu3", "space_group": "P4/mmm", "share_of_atoms": 0.12, "formation_energy_eV_per_atom": -0.332, "structure_is_from": "OQMD"}], "energy_above_that_mixture_meV_per_atom": 9}, "run_times": {"relaxation_and_ground_state": ["The learned potential PET-OMat, first guess at the structure, which DFT may not use (10 atoms): 14 s on 4 vCPUs (AMD EPYC).", "r²SCAN single point, 38 runs (10 atoms, spin-polarised): from 27 s (507 k-points, light settings) to 7.7 min (324 k-points, light settings) on 4 vCPUs, summing to 70 min.", "r²SCAN single point, 32 runs (spin-polarised, light settings): from 33 s (20 atoms, 196 k-points) to 2.8 min (10 atoms, 507 k-points) on 16 vCPUs, summing to 51 min.", "r²SCAN single point, 9 runs (10 atoms, spin-polarised, light settings): from 32 s to 55 s (both of those: 507 k-points) on one H100 GPU, summing to 6.0 min.", "r²SCAN relaxation, 2 runs (10 atoms, 324 k-points, 7 steps): 16 s and 89 s (spin-polarised) on 4 vCPUs (Intel Xeon).", "r²SCAN single point, 9 runs (10 atoms): from 13 s (507 k-points, light settings) to 45 s (676 k-points, spin-polarised) on 4 vCPUs, summing to 4.6 min.", "r²SCAN single point, 2 runs (20 atoms, spin-polarised, light settings): 18 s (200 k-points) and 20 s (196 k-points) on 16 vCPUs.", "r²SCAN single point, with its SCF unconverged, 32 runs (10 atoms, 507 k-points, spin-polarised, light settings): 4.1 to 14 min each on 4 vCPUs, summing to 3.6 h.", "r²SCAN relaxation, with its SCF unconverged (10 atoms, 324 k-points, spin-polarised, 1 step): 7.1 min on 4 vCPUs (Intel Xeon 6975P-C).", "r²SCAN relaxation (10 atoms, 324 k-points, spin-polarised, 7 steps): 9.6 min on 16 vCPUs (Intel Xeon).", "r²SCAN single point with band energies (10 atoms, 676 k-points, bands at 169 k-points, spin-polarised): 51 s on 4 vCPUs (AMD EPYC 9R45).", "Together these used 36 vCPU-hours and 6.0 min of an H100."]}}